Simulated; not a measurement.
{"series": "abstraction by a radical, as the site's atoms change (reaction: SiH₃(g) + H* → SiH₄(g); crystal: Ge; face: (001)-2×1; cover of the other sites: H)", "what_changes": "the site's atoms", "about": "These values are gathered from the members' own records, and the series may have further members that aren't given here. A pair of members is compared in the methods that have both. The methods disagree on it if two put it in opposite orders, each by more than any stated margin, and it's otherwise too close to tell if one is within that margin. Signs are counted likewise. A percentage is null where the mean size is within the margin. Agreement between methods doesn't show that they're right.", "quantities": [{"quantity": "the largest rise on the whole way from the reactants to the products, any desorption included, in eV", "methods_and_checks": ["Plane-wave PAW DFT on slabs in the DFT code, with no zero-point terms. A learned potential proposed the structures, r²SCAN+rVV10 converged them, and any other method is a single point on those. This sort of step missed our check against measurements. Against 3 measured activation energies for an H atom to take hydrogen from silicon or diamond, with zero-point terms added and the lowest of our mechanisms for each, r²SCAN+rVV10 was off by 0.15 eV on average (131% of their mean size), and too low in each. Most of that error is diamond's, as silicon has almost no barrier. RPBE has no dispersion term, so can put a state that dispersion binds, as it does a large adsorbed molecule, far too high. The methods' agreement is therefore also counted without it. A value “on a cluster” is a hybrid's on the slab, corrected to the named method on a cluster that is cut from it, and so isn't independent of that hybrid's."], "members": [{"member": "at a surface Ge atom", "note": "No saddle was found.", "r²SCAN+rVV10": 0.23, "CCSD(T) on a cluster": 0.3, "HSE06-D3(BJ)": 0.34, "rev-vdW-DF2": 0.22, "RPBE": 0.0, "ωB97M-V on a cluster": 0.31}, {"member": "at a surface Sn atom next to Ge", "note": "No saddle was found.", "r²SCAN+rVV10": 0.22, "CCSD(T) on a cluster": 0.28, "HSE06-D3(BJ)": 0.33, "rev-vdW-DF2": 0.2, "RPBE": 0.0, "ωB97M-V on a cluster": 0.29}], "agreement": {"margin": 0.03, "all methods but CCSD(T) on a cluster and RPBE and ωB97M-V on a cluster": {"on_each_member's_sign": {"agree": 2, "disagree": 0}, "on_each_pair's_order": {"agree": 0, "disagree": 0, "too_close_to_tell": 1}}, "all methods": {"on_each_member's_sign": {"agree": 0, "disagree": 0, "too_close_to_tell": 2}, "on_each_pair's_order": {"agree": 0, "disagree": 0, "too_close_to_tell": 1}}, "HSE06-D3(BJ) against r²SCAN+rVV10": {"on_each_member's_sign": {"agree": 2, "disagree": 0}, "on_each_pair's_order": {"agree": 0, "disagree": 0, "too_close_to_tell": 1}, "mean_difference": 0.11, "mean_absolute_difference_as_percent_of_the_mean_size": 48.9, "mean_absolute_difference_in_changes_between_members_as_percent_of_their_mean_size": null}, "rev-vdW-DF2 against r²SCAN+rVV10": {"on_each_member's_sign": {"agree": 2, "disagree": 0}, "on_each_pair's_order": {"agree": 0, "disagree": 0, "too_close_to_tell": 1}, "mean_difference": -0.015, "mean_absolute_difference_as_percent_of_the_mean_size": 6.7, "mean_absolute_difference_in_changes_between_members_as_percent_of_their_mean_size": null}, "CCSD(T) on a cluster against r²SCAN+rVV10": {"on_each_member's_sign": {"agree": 2, "disagree": 0}, "on_each_pair's_order": {"agree": 0, "disagree": 0, "too_close_to_tell": 1}, "mean_difference": 0.065, "mean_absolute_difference_as_percent_of_the_mean_size": 28.9, "mean_absolute_difference_in_changes_between_members_as_percent_of_their_mean_size": null}, "RPBE against r²SCAN+rVV10": {"on_each_member's_sign": {"agree": 0, "disagree": 0, "too_close_to_tell": 2}, "on_each_pair's_order": {"agree": 0, "disagree": 0, "too_close_to_tell": 1}, "mean_difference": -0.225, "mean_absolute_difference_as_percent_of_the_mean_size": 100.0, "mean_absolute_difference_in_changes_between_members_as_percent_of_their_mean_size": null}, "ωB97M-V on a cluster against r²SCAN+rVV10": {"on_each_member's_sign": {"agree": 2, "disagree": 0}, "on_each_pair's_order": {"agree": 0, "disagree": 0, "too_close_to_tell": 1}, "mean_difference": 0.075, "mean_absolute_difference_as_percent_of_the_mean_size": 33.3, "mean_absolute_difference_in_changes_between_members_as_percent_of_their_mean_size": null}}}, {"quantity": "the reaction energy, in eV", "methods_and_checks": ["Plane-wave PAW DFT on slabs in the DFT code, with no zero-point terms. A learned potential proposed the structures, r²SCAN+rVV10 converged them, and any other method is a single point on those. This sort of step missed our check against measurements. Against 3 measured activation energies for an H atom to take hydrogen from silicon or diamond, with zero-point terms added and the lowest of our mechanisms for each, r²SCAN+rVV10 was off by 0.15 eV on average (131% of their mean size), and too low in each. Most of that error is diamond's, as silicon has almost no barrier. RPBE has no dispersion term, so can put a state that dispersion binds, as it does a large adsorbed molecule, far too high. The methods' agreement is therefore also counted without it. A value “on a cluster” is a hybrid's on the slab, corrected to the named method on a cluster that is cut from it, and so isn't independent of that hybrid's."], "members": [{"member": "at a surface Ge atom", "r²SCAN+rVV10": -0.82, "CCSD(T) on a cluster": -0.86, "HSE06-D3(BJ)": -0.85, "rev-vdW-DF2": -0.94, "RPBE": -0.93, "ωB97M-V on a cluster": -0.95}, {"member": "at a surface Sn atom next to Ge", "r²SCAN+rVV10": -1.16, "CCSD(T) on a cluster": -1.21, "HSE06-D3(BJ)": -1.17, "rev-vdW-DF2": -1.28, "RPBE": -1.26, "ωB97M-V on a cluster": -1.26}], "agreement": {"margin": 0.03, "all methods but CCSD(T) on a cluster and RPBE and ωB97M-V on a cluster": {"on_each_member's_sign": {"agree": 2, "disagree": 0}, "on_each_pair's_order": {"agree": 1, "disagree": 0}}, "all methods": {"on_each_member's_sign": {"agree": 2, "disagree": 0}, "on_each_pair's_order": {"agree": 1, "disagree": 0}}, "HSE06-D3(BJ) against r²SCAN+rVV10": {"on_each_member's_sign": {"agree": 2, "disagree": 0}, "on_each_pair's_order": {"agree": 1, "disagree": 0}, "mean_difference": -0.02, "mean_absolute_difference_as_percent_of_the_mean_size": 2.0, "mean_absolute_difference_in_changes_between_members_as_percent_of_their_mean_size": 5.9}, "rev-vdW-DF2 against r²SCAN+rVV10": {"on_each_member's_sign": {"agree": 2, "disagree": 0}, "on_each_pair's_order": {"agree": 1, "disagree": 0}, "mean_difference": -0.12, "mean_absolute_difference_as_percent_of_the_mean_size": 12.1, "mean_absolute_difference_in_changes_between_members_as_percent_of_their_mean_size": 0.0}, "CCSD(T) on a cluster against r²SCAN+rVV10": {"on_each_member's_sign": {"agree": 2, "disagree": 0}, "on_each_pair's_order": {"agree": 1, "disagree": 0}, "mean_difference": -0.045, "mean_absolute_difference_as_percent_of_the_mean_size": 4.5, "mean_absolute_difference_in_changes_between_members_as_percent_of_their_mean_size": 2.9}, "RPBE against r²SCAN+rVV10": {"on_each_member's_sign": {"agree": 2, "disagree": 0}, "on_each_pair's_order": {"agree": 1, "disagree": 0}, "mean_difference": -0.105, "mean_absolute_difference_as_percent_of_the_mean_size": 10.6, "mean_absolute_difference_in_changes_between_members_as_percent_of_their_mean_size": 2.9}, "ωB97M-V on a cluster against r²SCAN+rVV10": {"on_each_member's_sign": {"agree": 2, "disagree": 0}, "on_each_pair's_order": {"agree": 1, "disagree": 0}, "mean_difference": -0.115, "mean_absolute_difference_as_percent_of_the_mean_size": 11.6, "mean_absolute_difference_in_changes_between_members_as_percent_of_their_mean_size": 8.8}}}]}